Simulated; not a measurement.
{"formula": "Zr3WN6", "space_group": "Cmc2_1", "property": "spontaneous polarisation and its reversal", "method": {"name": "r²SCAN, by the Berry phase along a path from a relaxed non-polar structure, at 0 K", "program": "The DFT code, with our own scripts for that structure, the path, the branch and the barrier", "known_error": "No measurement tests this route's polarisation, but those of 22 ferroelectric phases were typically 28% from the measured ones in our tests."}, "notes": ["The polarisation by this route is the change from the reference, a non-polar structure halfway to the reversed crystal, on the one branch that the Berry phase follows over 11 points of a path from there to the crystal, which are interpolated and not relaxed. It is the charge that this route carries, and one that moves other atoms, or turns whole molecules, can give another size or the opposite sign.", "The reference was relaxed with its symmetry held, and is given with its own axes, origin and order of sites.", "The ideal field comes from the path's steepest slope of the energy against the polarisation, with the whole crystal turning over at once. Real crystals switch at far lower fields, by moving the walls between domains, if they don't break down first.", "The search went on to far references, which take a large shear, or a shift of over 1.2 Å for some atom or 0.56 Å as a root mean square.", "Of four far references that were found, DFT was given only the two that a learned potential, PET-OMat, chose after relaxing each itself. No value here is the potential's.", "The values leave out spin–orbit coupling.", "The remaining notes are on the crystal's structure and ground state.", "The gap in r²SCAN is typically 20 to 30% too narrow, by our tests."], "caution": "Some of these results are doubtful; see the notes after them.", "structure": {"cell": {"a": 8.592, "b": 10.934, "c": 5.321}, "sites": [["Zr", "4a", 0, 0.0951, 0], ["Zr", "8b", 0.1953, 0.4041, 0.0538], ["W", "4a", 0, 0.299, 0.5816], ["N", "4a", 0, 0.2875, 0.2274], ["N", "4a", 0, 0.4568, 0.7186], ["N", "8b", 0.1616, 0.019, 0.2777], ["N", "8b", 0.1631, 0.2299, 0.7531]], "relaxed_in": "r²SCAN", "starting_structure": "a calculated one from the Alexandria database"}, "values": {"spontaneous_polarisation_μC_per_cm2": null, "switching_barrier_upper_bound_meV_per_atom": 545, "polar_well_depth_upper_bound_meV_per_atom": 167, "ideal_switching_field_upper_bound_MV_per_cm": 288, "polarisation_by_this_route_μC_per_cm2": 73.2, "its_components_along_the_axes_μC_per_cm2": {"c": 73.2}, "quanta_between_branches_μC_per_cm2": {"c": 34.1}, "shifts_along_the_polarisation_Å": {"Zr1": -0.01, "Zr2": 0.28, "W": 0.43, "N1": -0.11, "N2": -0.25, "N3": 0.06, "N4": 0.12}, "reference_band_gap_eV": 1.11, "reference_energy_above_the_crystal_meV_per_atom": 167, "reference_structure": {"space_group": "P-1", "cell": {"a": 5.356, "b": 6.608, "c": 7.781, "alpha": 73.43, "beta": 80.64, "gamma": 89.51}, "sites": [["Zr", "2i", 0.1261, 0.0676, 0.2167], ["Zr", "2i", 0.2131, 0.684, 0.529], ["Zr", "2i", 0.2191, 0.5907, 0.0719], ["W", "2i", 0.3338, 0.2671, 0.7819], ["N", "1a", 0, 0, 0], ["N", "1b", 0, 0, 0.5], ["N", "2i", 0.0242, 0.3302, 0.6783], ["N", "2i", 0.0856, 0.6539, 0.8207], ["N", "2i", 0.3983, 0.2912, 0.017], ["N", "2i", 0.4588, 0.5008, 0.3412], ["N", "2i", 0.4702, 0.9182, 0.3066]]}}, "ground_state": {"method": "r²SCAN", "program": "dft", "energy_above_hull_meV_per_atom": 0, "magnetic_order": "none"}, "notes_on_the_results": {"notes": ["The polarisation is given as this route's and not as the crystal's, since a path with a barrier of over 300 meV per atom doesn't show that a field could reverse the crystal.", "The shifts of the crystal's sites run from the reference to the crystal, and are measured from the mean of the N atoms. The largest shift in any direction is 1.73 Å, of W.", "The path has a hump, 42% of the way from the crystal to the reference. It may be far smaller or absent on a better path, and another route could be easier. Without the hump, the barrier would be the reference's own height.", "The path has a gap at every point that was calculated.", "Another reference, in space group P2_1/m, lies 279 meV per atom above the crystal. It gives no polarisation, since it has no gap, or one under 0.15 eV, in r²SCAN (whose gaps are usually too narrow).", "Another reference, in space group C2/c, lies 353 meV per atom above the crystal. It gives no polarisation, since it has no gap, or one under 0.15 eV, in r²SCAN (whose gaps are usually too narrow).", "Another reference, in space group C2/c, lies 371 meV per atom above the crystal. It gives no polarisation, since it has no gap, or one under 0.15 eV, in r²SCAN (whose gaps are usually too narrow).", "Another reference, in space group C2/c, lies 499 meV per atom above the crystal. It gives no polarisation, since it has no gap, or one under 0.15 eV, in r²SCAN (whose gaps are usually too narrow).", "A far one, in space group P2_1/c, lies 186 meV per atom above the crystal. It gives no polarisation, since it has no gap, or one under 0.15 eV, in r²SCAN (whose gaps are usually too narrow)."]}, "run_times": {"this_property": ["r²SCAN relaxation, 16 runs (20 atoms): from 9 s (45 k-points, 2 steps) to 32 s (140 k-points, 6 steps) on 16 vCPUs (AMD EPYC), summing to 4.7 min.", "r²SCAN single point, 9 runs (20 atoms): from 12 s (192 k-points) to 27 s (360 k-points) on 16 vCPUs (AMD EPYC), summing to 2.8 min.", "r²SCAN single point with band energies, 2 runs (20 atoms, 45 k-points): 8 s (bands at 22 k-points) and 15 s (bands at 155 k-points) on 16 vCPUs (AMD EPYC).", "r²SCAN single point with Berry-phase polarisation, 12 runs (20 atoms, 150 k-points): 54 s to 2.2 min each on 16 vCPUs, summing to 15 min.", "r²SCAN single point with Berry-phase polarisation (20 atoms, 150 k-points): 97 s on 4 vCPUs (AMD EPYC).", "The learned potential PET-OMat, screening of polarisation-switching paths (20 atoms, 4 paths): 2.4 min on 4 vCPUs (AMD EPYC).", "Together these used 6.4 vCPU-hours."]}}